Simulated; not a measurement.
{"subject": "A step of wet etching: the Ge–Si bond of GeH(OH)₂–SiH₃, attacked in water by H₂O₂, as an oxidant, with 3 further water molecules", "context": "The cluster is a free molecule that stands for one site of SiGe, with no lattice to hold it. The etchant is met in peroxide baths. Clusters and etchants are crossed systematically, so this needn't be a workable etch, and one step's rate isn't a film's etch rate.", "cluster_smiles": "[OH][GeH:1]([OH])[SiH3:2]", "etchant_smiles": "[OH:3][OH:4]", "numbered_atoms": "1 is the centre, 2 leaves it, and 3 or an atom like it attacks, and parts from 4. Protons on N, O, S and halogens are free to move, so the names are of the starting forms.", "total_charge": 0, "method": {"search": "A learned potential (OrbMol-v2), with a correction for the solvent that we fitted to DFT, searched at random for the complexes, intermediates and saddles, with protons passing directly or by way of the other molecules. It kept only paths on which the named etchant breaks the named bond, though a water may bind the centre too, and which leave the cluster's other bonds whole. So an attack by another of the molecules, on another bond or on a capping group may be faster. Most of that search ran on a quicker network that we taught to copy the potential, which then refined the lowest. A further search sought only a 1,2-shift, in which the oxidant's O binds one end of the bond, and the other end moves on to it as the oxidant splits. All structures are closed shells, so no path by way of radicals, or of the solid's own electrons and holes, was searched.", "structures_and_vibrations": "B3LYP-D4 in PySCF, in a C-PCM continuum of water with SMD's radii (but at least 2 Å for metals), then converged the lowest candidates, followed each saddle downhill to both its ends by relaxations in short steps, and gave the vibrations, by differences of its forces. Its basis is def2-SVP on H to F, and def2-TZVP on heavier atoms without the main groups' f functions, with diffuse functions on N, chalcogens and halogens. Every structure, vibration and energy here is from DFT or beyond. ", "energies": "Final energies are single points by PySCF, in the def2-TZVPD basis with density fitting, in SMD's continuum of water at 25 °C, with SMD18's radii for Br and I and at least 2 Å for each metal. Elements past Kr have def2's scalar-relativistic core potentials, and there is no other relativity, no spin–orbit coupling and no counterpoise correction. The second continuum is C-PCM, with 1.2 times the van der Waals radii (1.32 Å for H, and at least 2.4 Å for metals) and no surface tensions. The values in a vacuum are on the same structures. There most ions with two or more negative charges don't bind their last electrons, which only the basis holds in. CCSD(T) is a composite estimate of its basis limit in a vacuum, with ωB97M-V's solvation energy added: Hartree–Fock in quadruple zeta, MP2's correlation extrapolated from triple and quadruple zeta (both by PySCF), and Psi4's DLPNO-CCSD(T) less its local MP2 in triple zeta, with its normal cut-offs, but for a tight one on pairs and looser ones on triples. The bases are jun-cc-pV(n+d)Z for H, B to F and Al to Cl, cc-pwCVnZ for the d block, and aug-cc-pwCVnZ less its highest diffuse shell for the heavier p block, with core potentials from Cu on. The d block's outer cores and the heavier p block's d shells are correlated, and other cores are frozen. On 14 small reactions of ours, the local approximation was 0.014 eV (0.6% of their mean size) from canonical CCSD(T) on average, and at most 0.04 eV (3%), and bound every complex a little too weakly.", "charges_and_bond_orders": "Charges, Wiberg's bond orders (both in intrinsic atomic orbitals) and frontier levels are ωB97M-V's in SMD. Atoms are numbered by their lines in that point's own structure, and angles are in degrees.", "free_energies": "A free energy adds to each method's energy the zero-point and thermal terms of a rigid rotor and harmonic oscillator, with Grimme's free-rotor entropy for soft modes, at 1 mol/L. Each state is the lowest arrangement that was found for it, with no symmetry number or entropy of conformers, so values are for one bond. Changes of conformer and of hydrogen bonds, the moves of protons away from an intermediate's centre or within the reactants' and products' complexes, and a metal's uptake of water are all taken to be fast.", "barriers_and_rates": "The barrier is the largest rise in free energy along the path, from the separate reactants, their complex, or any intermediate that is reached before that rise's top. B3LYP-D4, with estimated thermal terms, judges which minima off the path are so reached. But where such a minimum seemed deep enough to raise the barrier, and its way in lay within about 30 kJ/mol of that top, ωB97M-V at 25 °C settles it for all methods. Every method's barrier is along the path that is lowest by ωB97M-V, which needn't be its own lowest. Rates are Eyring's, with no tunnelling or recrossing. The continuum is that of pure water at 25 °C at every temperature, which is a rough stand-in for a hot or concentrated bath, and its own entropy is counted in the energy. Bringing molecules together costs a gas's entropy here, so a barrier from the separate reactants probably grows too fast with temperature, by roughly 15 kJ/mol in 100 K, and these rates give no reliable activation energy."}, "known_errors": "These calculations missed their check against measurements, in every method. On 31 measured rates of molecules in water, ωB97M-V's barriers are 13 kJ/mol (17%) off on average, which is over a hundredfold in rate. It orders 49 of 53 clearly different pairs of molecules' rates rightly, but its differences are about as far off as the measured ones are large. Against 19 etch rates of Si, Ge and their compounds, each taken as one site's barrier, it's 27 kJ/mol (30%) off, and orders only 16 of 21 clear pairs rightly, so it doesn't predict selectivities. Its 22 activation energies are 30 kJ/mol (51%) too low on average. No molecule tested an oxidation, fluoride's attack on Si, or any bond of Si or Ge but Si–O, and nothing tested HfO₂, ZrO₂, a low-k film or any III–V compound but AlN. For bonds of Ge, ωB97M-V rightly makes SiGe slower than Si in TMAH, but with a barrier 40 kJ/mol (46%) too high. That of Ge in H₂O₂ is 57 (83%) too high, which wrongly makes it slower than Si there, though it really etches far faster. In our oxidations by peroxides, ωB97M-V is on average 14 kJ/mol (about 12% of the barrier) above CCSD(T) at 100 highest saddles whose O–O is over 1.7 Å, by up to 49, but on average level with it at 292 shorter ones. So a barrier with a long O–O is probably too high, and its choice between two mechanisms with unlike O–O lengths is unreliable. The products' complex is the lowest oxidised form that was found, which may lie further steps beyond the last saddle. In our own tests, three new searches in place of the one, with an earlier and less thorough way of following them up, moved 102 barriers by 4 kJ/mol (6%) on average, 13 of them by over 10, and by at most 26. Converging and vibrating the structures again in a triple-zeta basis on every atom moved 21 smaller cases' barriers by 1.2 kJ/mol (1.4%) on average, and by at most 4. The forces leave out the grid's response. Adding it, on a finer grid, moved 34 structures' free energies by 0.3 kJ/mol on average (0.4% of a typical barrier), and by at most 3.", "separate_reactants": {"about": "The zero of every level is the cluster alone at 1 mol/L, and the etchant together with its waters at 1 mol/L, each in the continuum.", "cluster": {"centre": "Ge2", "centre's_charge": 1.02, "centre's_neighbours": [{"atoms": "Ge2–Si4", "group": "SiH₃, which leaves", "length_ang": 2.389, "bond_order": 0.96, "charge": 0.44}, {"atoms": "Ge2–O1", "group": "OH", "length_ang": 1.821, "bond_order": 0.75, "charge": -0.89, "hydrogen_bonds_accepted": 0, "angle_from_the_leaving_atom": 106}, {"atoms": "Ge2–O3", "group": "OH", "length_ang": 1.821, "bond_order": 0.75, "charge": -0.89, "hydrogen_bonds_accepted": 0, "angle_from_the_leaving_atom": 106}, {"atoms": "Ge2–H6", "group": "H", "length_ang": 1.54, "bond_order": 0.91, "charge": -0.11, "angle_from_the_leaving_atom": 122}], "highest_filled_eV": -10.414, "lowest_empty_eV": 0.973}, "etchant_with_its_waters": {"molecules": "H₂O₂ + 3 H₂O", "highest_filled_eV": -10.452}}, "mechanism": "oxidation in several steps", "lowest_path_found": [{"point": "the reactants' complex", "molecules": "GeSiH₆O₂ + H₂O₂ + 3 H₂O", "free_energy_at_25_C_kJ_per_mol": {"ωB97M-V": 20.8, "PBE0-D3(BJ)": 15.4, "r²SCAN-D4": 11.6, "LC-ωPBE-D3(BJ)": 23.0, "ωB97M-V in C-PCM": 18.8}, "energy_without_thermal_terms_by_ωB97M-V_kJ_per_mol": -44.7, "centre": "Ge2", "centre's_charge": 0.99, "centre's_neighbours": [{"atoms": "Ge2–Si4", "group": "SiH₃, which leaves", "length_ang": 2.393, "bond_order": 0.95, "charge": 0.43}, {"atoms": "Ge2–O1", "group": "OH", "length_ang": 1.822, "bond_order": 0.74, "charge": -0.86, "hydrogen_bonds_accepted": 1, "angle_from_the_leaving_atom": 105}, {"atoms": "Ge2–O3", "group": "OH", "length_ang": 1.826, "bond_order": 0.74, "charge": -0.85, "hydrogen_bonds_accepted": 1, "angle_from_the_leaving_atom": 111}, {"atoms": "Ge2–H11", "group": "H", "length_ang": 1.536, "bond_order": 0.92, "charge": -0.09, "angle_from_the_leaving_atom": 121}]}, {"point": "saddle 1", "what": "Between the two ends of its descents, Si4–O6 forms, H10 moves from O8 to O1 and H21 moves from O6 to O8.", "unstable_mode_per_cm": "271i", "that_mode_mostly_changes": ["O8–H10", "O1–H10"], "free_energy_at_25_C_kJ_per_mol": {"ωB97M-V": 80.6, "PBE0-D3(BJ)": 76.1, "r²SCAN-D4": 65.3, "LC-ωPBE-D3(BJ)": 88.0, "ωB97M-V in C-PCM": 76.5}, "energy_without_thermal_terms_by_ωB97M-V_kJ_per_mol": 24.7, "centre": "Ge2", "centre's_charge": 0.88, "centre's_neighbours": [{"atoms": "Ge2–Si4", "group": "SiH₃(O), which leaves", "length_ang": 2.453, "bond_order": 0.83, "charge": 0.63}, {"atoms": "Ge2–O1", "group": "OH₂", "length_ang": 1.938, "bond_order": 0.56, "charge": -0.71, "hydrogen_bonds_accepted": 0, "angle_from_the_leaving_atom": 114}, {"atoms": "Ge2–O3", "group": "OH", "length_ang": 1.834, "bond_order": 0.74, "charge": -0.84, "hydrogen_bonds_accepted": 1, "angle_from_the_leaving_atom": 106}, {"atoms": "Ge2–H11", "group": "H", "length_ang": 1.547, "bond_order": 0.93, "charge": -0.09, "angle_from_the_leaving_atom": 130}], "other_changing_bonds": [{"atoms": "O1–H10", "length_ang": 1.137, "bond_order": 0.49}, {"atoms": "Si4–O6", "length_ang": 1.888, "bond_order": 0.38}, {"atoms": "O8–H10", "length_ang": 1.294, "bond_order": 0.34}], "other_imaginary_modes_counted_as_real_per_cm": ["17i"]}, {"point": "intermediate 1", "what": "an intermediate with the bond whole", "molecules": "GeSiH₈O₄ + 3 H₂O", "free_energy_at_25_C_kJ_per_mol": {"ωB97M-V": 74.7, "PBE0-D3(BJ)": 72.9, "r²SCAN-D4": 56.5, "LC-ωPBE-D3(BJ)": 99.4, "ωB97M-V in C-PCM": 70.1}, "energy_without_thermal_terms_by_ωB97M-V_kJ_per_mol": 12.2, "centre": "Ge2", "centre's_charge": 0.72, "centre's_neighbours": [{"atoms": "Ge2–Si4", "group": "SiH₃(O), which leaves", "length_ang": 2.74, "bond_order": 0.43, "charge": 0.82}, {"atoms": "Ge2–O1", "group": "OH", "length_ang": 1.851, "bond_order": 0.75, "charge": -0.9, "hydrogen_bonds_accepted": 0, "angle_from_the_leaving_atom": 118}, {"atoms": "Ge2–O3", "group": "OH₂", "length_ang": 2.024, "bond_order": 0.48, "charge": -0.7, "hydrogen_bonds_accepted": 0, "angle_from_the_leaving_atom": 106}, {"atoms": "Ge2–H11", "group": "H", "length_ang": 1.571, "bond_order": 0.92, "charge": -0.13, "angle_from_the_leaving_atom": 138}]}, {"point": "saddle 2", "what": "Between the two ends of its descents, Ge2–Si4 breaks.", "unstable_mode_per_cm": "70i", "that_mode_mostly_changes": ["Ge2–Si4"], "free_energy_at_25_C_kJ_per_mol": {"ωB97M-V": 73.3, "PBE0-D3(BJ)": 74.7, "r²SCAN-D4": 58.3, "LC-ωPBE-D3(BJ)": 99.2, "ωB97M-V in C-PCM": 70.6}, "energy_without_thermal_terms_by_ωB97M-V_kJ_per_mol": 19.4, "note": "By ωB97M-V, with the thermal terms, it lies under a neighbouring minimum, and so is no barrier from that side.", "centre": "Ge2", "centre's_charge": 0.69, "centre's_neighbours": [{"atoms": "Ge2–Si4", "group": "SiH₃(O), which leaves", "length_ang": 2.811, "bond_order": 0.38, "charge": 0.84}, {"atoms": "Ge2–O1", "group": "OH", "length_ang": 1.857, "bond_order": 0.75, "charge": -0.9, "hydrogen_bonds_accepted": 0, "angle_from_the_leaving_atom": 121}, {"atoms": "Ge2–O3", "group": "OH₂", "length_ang": 2.037, "bond_order": 0.47, "charge": -0.7, "hydrogen_bonds_accepted": 0, "angle_from_the_leaving_atom": 105}, {"atoms": "Ge2–H11", "group": "H", "length_ang": 1.576, "bond_order": 0.92, "charge": -0.14, "angle_from_the_leaving_atom": 137}]}, {"point": "intermediate 2", "what": "an intermediate with the bond broken and nothing in its place", "molecules": "GeH₄O₂ + SiH₄O₂ + 3 H₂O", "free_energy_at_25_C_kJ_per_mol": {"ωB97M-V": 27.2, "PBE0-D3(BJ)": 42.6, "r²SCAN-D4": 31.1, "LC-ωPBE-D3(BJ)": 62.0, "ωB97M-V in C-PCM": 16.5}, "energy_without_thermal_terms_by_ωB97M-V_kJ_per_mol": -35.2, "centre": "Ge2", "centre's_charge": 0.47, "centre's_neighbours": [{"atoms": "Ge2–Si4", "group": "SiH₃(O), which leaves", "length_ang": 4.407, "bond_order": 0, "charge": 1.02}, {"atoms": "Ge2–O1", "group": "OH", "length_ang": 1.912, "bond_order": 0.7, "charge": -0.84, "hydrogen_bonds_accepted": 1, "angle_from_the_leaving_atom": 70}, {"atoms": "Ge2–O3", "group": "OH₂", "length_ang": 2.12, "bond_order": 0.44, "charge": -0.69, "hydrogen_bonds_accepted": 0, "angle_from_the_leaving_atom": 67}, {"atoms": "Ge2–H11", "group": "H", "length_ang": 1.613, "bond_order": 0.94, "charge": -0.17, "angle_from_the_leaving_atom": 149}]}, {"point": "held point 1", "what": "No lower saddle was found for this part, in which Si4–O7 forms. In its place this is the structure relaxed with Si4–O7 held apart, from which DFT falls to the bonded side when it's let go.", "force_left_on_that_bond_eV_per_ang": 0.06, "free_energy_at_25_C_kJ_per_mol": {"ωB97M-V": 38.0, "PBE0-D3(BJ)": 55.8, "r²SCAN-D4": 46.6, "LC-ωPBE-D3(BJ)": 71.1, "ωB97M-V in C-PCM": 32.9}, "energy_without_thermal_terms_by_ωB97M-V_kJ_per_mol": -18.9, "centre": "Ge2", "centre's_charge": 0.48, "centre's_neighbours": [{"atoms": "Ge2–Si4", "group": "SiH₃(O), which leaves", "length_ang": 5.078, "bond_order": 0, "charge": 0.99}, {"atoms": "Ge2–O1", "group": "OH", "length_ang": 1.915, "bond_order": 0.7, "charge": -0.83, "hydrogen_bonds_accepted": 1, "angle_from_the_leaving_atom": 51}, {"atoms": "Ge2–O3", "group": "OH₂", "length_ang": 2.116, "bond_order": 0.44, "charge": -0.68, "hydrogen_bonds_accepted": 0, "angle_from_the_leaving_atom": 41}, {"atoms": "Ge2–H11", "group": "H", "length_ang": 1.607, "bond_order": 0.94, "charge": -0.17, "angle_from_the_leaving_atom": 88}], "other_changing_bonds": [{"atoms": "Si4–O7", "length_ang": 3.368, "bond_order": 0.03}]}, {"point": "intermediate 3", "what": "an intermediate with the bond broken and nothing in its place", "molecules": "SiH₆O₃ + GeH₄O₂ + 2 H₂O", "free_energy_at_25_C_kJ_per_mol": {"ωB97M-V": 33.8, "PBE0-D3(BJ)": 51.7, "r²SCAN-D4": 41.3, "LC-ωPBE-D3(BJ)": 67.5, "ωB97M-V in C-PCM": 26.1}, "energy_without_thermal_terms_by_ωB97M-V_kJ_per_mol": -33.1, "centre": "Ge2", "centre's_charge": 0.47, "centre's_neighbours": [{"atoms": "Ge2–Si4", "group": "SiH₃(O)(O), which leaves", "length_ang": 5.011, "bond_order": 0, "charge": 0.97}, {"atoms": "Ge2–O1", "group": "OH", "length_ang": 1.912, "bond_order": 0.7, "charge": -0.84, "hydrogen_bonds_accepted": 1, "angle_from_the_leaving_atom": 53}, {"atoms": "Ge2–O3", "group": "OH₂", "length_ang": 2.11, "bond_order": 0.44, "charge": -0.68, "hydrogen_bonds_accepted": 0, "angle_from_the_leaving_atom": 39}, {"atoms": "Ge2–H11", "group": "H", "length_ang": 1.608, "bond_order": 0.94, "charge": -0.17, "angle_from_the_leaving_atom": 91}]}, {"point": "saddle 3", "what": "Between the two ends of its descents, Si4–O6 breaks, H20 moves from O9 to O1, H22 moves from O3 to O6 and H23 moves from O7 to O9.", "unstable_mode_per_cm": "609i", "that_mode_mostly_changes": ["O1–H20", "O9–H20"], "free_energy_at_25_C_kJ_per_mol": {"ωB97M-V": 58.2, "PBE0-D3(BJ)": 68.9, "r²SCAN-D4": 55.7, "LC-ωPBE-D3(BJ)": 85.0, "ωB97M-V in C-PCM": 52.0}, "energy_without_thermal_terms_by_ωB97M-V_kJ_per_mol": 13.4, "centre": "Ge2", "centre's_charge": 0.51, "centre's_neighbours": [{"atoms": "Ge2–Si4", "group": "SiH₃(O)(O), which leaves", "length_ang": 4.376, "bond_order": 0, "charge": 1.0}, {"atoms": "Ge2–O1", "group": "OH", "length_ang": 1.953, "bond_order": 0.63, "charge": -0.76, "hydrogen_bonds_accepted": 1, "angle_from_the_leaving_atom": 60}, {"atoms": "Ge2–O3", "group": "OH₂", "length_ang": 2.078, "bond_order": 0.48, "charge": -0.69, "hydrogen_bonds_accepted": 0, "angle_from_the_leaving_atom": 56}, {"atoms": "Ge2–H11", "group": "H", "length_ang": 1.599, "bond_order": 0.95, "charge": -0.16, "angle_from_the_leaving_atom": 50}], "other_changing_bonds": [{"atoms": "O1–H20", "length_ang": 1.268, "bond_order": 0.37}, {"atoms": "O3–H22", "length_ang": 1.038, "bond_order": 0.64}, {"atoms": "Si4–O6", "length_ang": 1.9, "bond_order": 0.42}, {"atoms": "O6–H22", "length_ang": 1.507, "bond_order": 0.2}, {"atoms": "O7–H23", "length_ang": 1.412, "bond_order": 0.27}, {"atoms": "O9–H20", "length_ang": 1.156, "bond_order": 0.47}, {"atoms": "O9–H23", "length_ang": 1.076, "bond_order": 0.57}]}, {"point": "intermediate 4", "what": "an intermediate with the bond broken and nothing in its place", "molecules": "GeH₄O₂ + SiH₄O + H₂O₂ + 2 H₂O", "free_energy_at_25_C_kJ_per_mol": {"ωB97M-V": 15.0, "PBE0-D3(BJ)": 26.7, "r²SCAN-D4": 16.9, "LC-ωPBE-D3(BJ)": 46.2, "ωB97M-V in C-PCM": 9.7}, "energy_without_thermal_terms_by_ωB97M-V_kJ_per_mol": -52.2, "centre": "Ge2", "centre's_charge": 0.49, "centre's_neighbours": [{"atoms": "Ge2–Si4", "group": "SiH₃(O), which leaves", "length_ang": 5.325, "bond_order": 0, "charge": 1.03}, {"atoms": "Ge2–O1", "group": "OH₂", "length_ang": 2.063, "bond_order": 0.49, "charge": -0.68, "hydrogen_bonds_accepted": 0, "angle_from_the_leaving_atom": 70}, {"atoms": "Ge2–O3", "group": "OH", "length_ang": 1.95, "bond_order": 0.64, "charge": -0.8, "hydrogen_bonds_accepted": 2, "angle_from_the_leaving_atom": 26}, {"atoms": "Ge2–H11", "group": "H", "length_ang": 1.61, "bond_order": 0.94, "charge": -0.18, "angle_from_the_leaving_atom": 106}]}, {"point": "saddle 4", "what": "Between the two ends of its descents, Ge2–O6 forms, O5–O6 breaks, H12 moves from O3 to O8, H19 moves from O7 to O5 and H23 moves from O8 to O7.", "unstable_mode_per_cm": "496i", "that_mode_mostly_changes": ["O5–O6", "Ge2–O6"], "free_energy_at_25_C_kJ_per_mol": {"ωB97M-V": 77.3, "PBE0-D3(BJ)": 75.9, "r²SCAN-D4": 42.1, "LC-ωPBE-D3(BJ)": 118.9, "ωB97M-V in C-PCM": 71.7}, "energy_without_thermal_terms_by_ωB97M-V_kJ_per_mol": 32.0, "centre": "Ge2", "centre's_charge": 0.57, "centre's_neighbours": [{"atoms": "Ge2–Si4", "group": "SiH₃(O), which leaves", "length_ang": 4.527, "bond_order": 0, "charge": 1.02}, {"atoms": "Ge2–O1", "group": "OH", "length_ang": 1.872, "bond_order": 0.74, "charge": -0.91, "hydrogen_bonds_accepted": 0, "angle_from_the_leaving_atom": 59}, {"atoms": "Ge2–O3", "group": "OH₂", "length_ang": 2.057, "bond_order": 0.46, "charge": -0.69, "hydrogen_bonds_accepted": 0, "angle_from_the_leaving_atom": 55}, {"atoms": "Ge2–O6", "group": "OH(O)", "length_ang": 2.505, "bond_order": 0.23, "charge": -0.43, "hydrogen_bonds_accepted": 0, "angle_from_the_leaving_atom": 60}, {"atoms": "Ge2–H11", "group": "H", "length_ang": 1.601, "bond_order": 0.89, "charge": -0.18, "angle_from_the_leaving_atom": 127}], "other_changing_bonds": [{"atoms": "O5–O6", "length_ang": 1.635, "bond_order": 0.82}], "other_imaginary_modes_counted_as_real_per_cm": ["30i"]}, {"point": "the products' complex", "molecules": "GeSiH₆O₃ + 4 H₂O", "free_energy_at_25_C_kJ_per_mol": {"ωB97M-V": -437.7, "PBE0-D3(BJ)": -423.7, "r²SCAN-D4": -436.8, "LC-ωPBE-D3(BJ)": -432.2, "ωB97M-V in C-PCM": -440.4}, "energy_without_thermal_terms_by_ωB97M-V_kJ_per_mol": -500.1, "centre": "Ge2", "centre's_charge": 1.49, "centre's_neighbours": [{"atoms": "Ge2–Si4", "group": "SiH₃(O), which leaves", "length_ang": 3.23, "bond_order": 0, "charge": 1.03}, {"atoms": "Ge2–O1", "group": "OH", "length_ang": 1.789, "bond_order": 0.77, "charge": -0.86, "hydrogen_bonds_accepted": 1}, {"atoms": "Ge2–O3", "group": "OH", "length_ang": 1.792, "bond_order": 0.75, "charge": -0.86, "hydrogen_bonds_accepted": 1}, {"atoms": "Ge2–O5", "group": "O(Si)", "length_ang": 1.779, "bond_order": 0.74, "charge": -0.98, "hydrogen_bonds_accepted": 0}, {"atoms": "Ge2–H11", "group": "H", "length_ang": 1.52, "bond_order": 0.9, "charge": -0.08}]}], "barrier": {"at_25_C_kJ_per_mol": {"ωB97M-V": 80.6, "PBE0-D3(BJ)": 76.1, "r²SCAN-D4": 65.3, "LC-ωPBE-D3(BJ)": 118.9, "ωB97M-V in C-PCM": 76.5}, "range_over_the_methods_kJ_per_mol": 53.6, "that_range_as_percent_of_ωB97M-V's_barrier": 67, "by_ωB97M-V_it_runs": "from the separate reactants to saddle 1", "its_parts_by_ωB97M-V_kJ_per_mol": {"energy_in_a_vacuum": -38.7, "the_continuum": 63.4, "zero_point_energy": 0.5, "thermal_enthalpy": -4.0, "minus_T_times_entropy": 59.4}, "the_same_rise_by_the_structures'_B3LYP-D4_kJ_per_mol": 79.2}, "rates": [{"celsius": 25, "barrier_by_ωB97M-V_kJ_per_mol": 80.6, "log10_of_the_rate_per_second_with_1_mol_per_L_of_etchant": {"ωB97M-V": -1.3, "PBE0-D3(BJ)": -0.5, "r²SCAN-D4": 1.4, "LC-ωPBE-D3(BJ)": -8.0, "ωB97M-V in C-PCM": -0.6}, "log10_of_the_dilute_rate_constant_from_the_separate_reactants_by_ωB97M-V_L_per_mol_s": -1.3}, {"celsius": 80, "barrier_by_ωB97M-V_kJ_per_mol": 91.9, "log10_of_the_rate_per_second_with_1_mol_per_L_of_etchant": {"ωB97M-V": -0.7, "PBE0-D3(BJ)": -0.1, "r²SCAN-D4": 1.5, "LC-ωPBE-D3(BJ)": -6.1, "ωB97M-V in C-PCM": -0.1}}], "another_path": {"mechanism": "oxidation in several steps", "points": ["the reactants' complex", "saddle 1", "intermediate 1", "saddle 2", "intermediate 2", {"point": "saddle 5", "what": "Between the two ends of its descents, Ge2–O5 forms, O5–O6 breaks, H12 moves from O3 to O9 and H23 moves from O9 to O6.", "unstable_mode_per_cm": "362i", "that_mode_mostly_changes": ["O5–O6", "Ge2–O5"], "free_energy_at_25_C_kJ_per_mol": {"ωB97M-V": 77.7, "PBE0-D3(BJ)": 75.3, "r²SCAN-D4": 45.6, "LC-ωPBE-D3(BJ)": 115.4, "ωB97M-V in C-PCM": 63.4}, "energy_without_thermal_terms_by_ωB97M-V_kJ_per_mol": 21.3, "centre": "Ge2", "centre's_charge": 0.65, "centre's_neighbours": [{"atoms": "Ge2–Si4", "group": "SiH₃(O), which leaves", "length_ang": 3.038, "bond_order": 0.2, "charge": 0.92}, {"atoms": "Ge2–O1", "group": "OH", "length_ang": 1.875, "bond_order": 0.71, "charge": -0.85, "hydrogen_bonds_accepted": 1, "angle_from_the_leaving_atom": 117}, {"atoms": "Ge2–O3", "group": "OH₂", "length_ang": 2.017, "bond_order": 0.49, "charge": -0.69, "hydrogen_bonds_accepted": 0, "angle_from_the_leaving_atom": 101}, {"atoms": "Ge2–O5", "group": "O(O)(Si)", "length_ang": 2.468, "bond_order": 0.2, "charge": -0.55, "hydrogen_bonds_accepted": 0, "angle_from_the_leaving_atom": 34}, {"atoms": "Ge2–H11", "group": "H", "length_ang": 1.591, "bond_order": 0.89, "charge": -0.16, "angle_from_the_leaving_atom": 144}], "other_changing_bonds": [{"atoms": "O5–O6", "length_ang": 1.596, "bond_order": 0.85}]}, "the products' complex"], "barrier_at_25_C_kJ_per_mol": {"ωB97M-V": 80.6, "PBE0-D3(BJ)": 76.1, "r²SCAN-D4": 65.3, "LC-ωPBE-D3(BJ)": 115.4, "ωB97M-V in C-PCM": 76.5}}, "a_third_path": {"mechanism": "oxidation in several steps", "points": ["the reactants' complex", {"point": "saddle 6", "what": "Between the two ends of its descents, Si4–O6 forms, H18 moves from O9 to O7 and H22 moves from O6 to O9.", "unstable_mode_per_cm": "528i", "that_mode_mostly_changes": ["O7–H18", "O9–H18"], "free_energy_at_25_C_kJ_per_mol": {"ωB97M-V": 80.0, "PBE0-D3(BJ)": 68.2, "r²SCAN-D4": 57.4, "LC-ωPBE-D3(BJ)": 81.9, "ωB97M-V in C-PCM": 76.9}, "energy_without_thermal_terms_by_ωB97M-V_kJ_per_mol": 20.0, "note": "By ωB97M-V, with the thermal terms, it lies under a neighbouring minimum, and so is no barrier from that side.", "centre": "Ge2", "centre's_charge": 0.92, "centre's_neighbours": [{"atoms": "Ge2–Si4", "group": "SiH₃(O), which leaves", "length_ang": 2.411, "bond_order": 0.89, "charge": 0.58}, {"atoms": "Ge2–O1", "group": "OH", "length_ang": 1.864, "bond_order": 0.66, "charge": -0.82, "hydrogen_bonds_accepted": 2, "angle_from_the_leaving_atom": 110}, {"atoms": "Ge2–O3", "group": "OH", "length_ang": 1.841, "bond_order": 0.73, "charge": -0.84, "hydrogen_bonds_accepted": 1, "angle_from_the_leaving_atom": 109}, {"atoms": "Ge2–H11", "group": "H", "length_ang": 1.547, "bond_order": 0.92, "charge": -0.1, "angle_from_the_leaving_atom": 123}], "other_changing_bonds": [{"atoms": "Si4–O6", "length_ang": 1.949, "bond_order": 0.33}, {"atoms": "O6–H22", "length_ang": 1.447, "bond_order": 0.24}, {"atoms": "O7–H18", "length_ang": 1.255, "bond_order": 0.38}, {"atoms": "O9–H18", "length_ang": 1.167, "bond_order": 0.46}, {"atoms": "O9–H22", "length_ang": 1.056, "bond_order": 0.6}]}, {"point": "intermediate 5", "what": "an intermediate with the bond whole", "molecules": "GeSiH₇O₄⁻ + H₃O⁺ + 2 H₂O", "free_energy_at_25_C_kJ_per_mol": {"ωB97M-V": 82.2, "PBE0-D3(BJ)": 73.0, "r²SCAN-D4": 63.2, "LC-ωPBE-D3(BJ)": 87.4, "ωB97M-V in C-PCM": 81.0}, "energy_without_thermal_terms_by_ωB97M-V_kJ_per_mol": 13.3, "centre": "Ge2", "centre's_charge": 0.9, "centre's_neighbours": [{"atoms": "Ge2–Si4", "group": "SiH₃(O), which leaves", "length_ang": 2.419, "bond_order": 0.87, "charge": 0.61}, {"atoms": "Ge2–O1", "group": "OH", "length_ang": 1.876, "bond_order": 0.64, "charge": -0.81, "hydrogen_bonds_accepted": 2, "angle_from_the_leaving_atom": 110}, {"atoms": "Ge2–O3", "group": "OH", "length_ang": 1.844, "bond_order": 0.72, "charge": -0.84, "hydrogen_bonds_accepted": 1, "angle_from_the_leaving_atom": 109}, {"atoms": "Ge2–H11", "group": "H", "length_ang": 1.548, "bond_order": 0.93, "charge": -0.1, "angle_from_the_leaving_atom": 125}]}, {"point": "saddle 7", "what": "Between the two ends of its descents, Ge2–Si4 breaks and H20 moves from O8 to O3.", "unstable_mode_per_cm": "160i", "that_mode_mostly_changes": ["Ge2–Si4"], "free_energy_at_25_C_kJ_per_mol": {"ωB97M-V": 87.9, "PBE0-D3(BJ)": 85.0, "r²SCAN-D4": 71.3, "LC-ωPBE-D3(BJ)": 104.6, "ωB97M-V in C-PCM": 86.6}, "energy_without_thermal_terms_by_ωB97M-V_kJ_per_mol": 29.6, "centre": "Ge2", "centre's_charge": 0.82, "centre's_neighbours": [{"atoms": "Ge2–Si4", "group": "SiH₃(O), which leaves", "length_ang": 2.545, "bond_order": 0.67, "charge": 0.71}, {"atoms": "Ge2–O1", "group": "OH", "length_ang": 1.842, "bond_order": 0.74, "charge": -0.84, "hydrogen_bonds_accepted": 1, "angle_from_the_leaving_atom": 128}, {"atoms": "Ge2–O3", "group": "OH₂", "length_ang": 1.985, "bond_order": 0.51, "charge": -0.69, "hydrogen_bonds_accepted": 0, "angle_from_the_leaving_atom": 104}, {"atoms": "Ge2–H11", "group": "H", "length_ang": 1.556, "bond_order": 0.93, "charge": -0.1, "angle_from_the_leaving_atom": 122}], "other_changing_bonds": [{"atoms": "O3–H20", "length_ang": 1.065, "bond_order": 0.59}, {"atoms": "O8–H20", "length_ang": 1.433, "bond_order": 0.25}]}, "intermediate 2", "held point 1", "intermediate 3", "saddle 3", "intermediate 4", "saddle 4", "the products' complex"], "barrier_at_25_C_kJ_per_mol": {"ωB97M-V": 87.9, "PBE0-D3(BJ)": 85.0, "r²SCAN-D4": 71.3, "LC-ωPBE-D3(BJ)": 118.9, "ωB97M-V in C-PCM": 86.6}}, "net_reaction": {"about": "That bond's reaction with the neutral reagent, between separate molecules in the continuum with no explicit water, each at 1 mol/L but for water, which is pure. The path's own products may differ from these, as by taking up water. Against eight measured equilibria, ωB97M-V's net reactions are 28 kJ/mol (109%) too favourable for the four in which HF replaces a borate's OH, and 6 (47%) off on average for the rest.", "smiles": "OO + [OH][GeH]([OH])[SiH3] >> O + [OH][GeH]([OH])[O][SiH3]", "free_energy_at_25_C_kJ_per_mol": {"ωB97M-V": -454.6, "PBE0-D3(BJ)": -434.6, "r²SCAN-D4": -447.9, "LC-ωPBE-D3(BJ)": -448.9, "CCSD(T)": -464.0, "ωB97M-V in C-PCM": -454.0}, "energy_without_thermal_terms_by_ωB97M-V_kJ_per_mol": -469.9}, "other_saddles_or_held_points": {"about": "These are the structures' own B3LYP-D4 energies, with no thermal terms, above the reactants' complex. None is on the paths above.", "list": [{"between": ["intermediate 4", "an intermediate with the bond broken and nothing in its place"], "is_a_saddle": true, "energy_kJ_per_mol": 42.8, "changing_bonds_ang": ["O–H 1.18", "Si–O 2.05", "O–H 1.23"]}, {"between": ["an intermediate with the bond broken and nothing in its place", "an intermediate with the bond broken and nothing in its place"], "is_a_saddle": true, "energy_kJ_per_mol": 52.6, "changing_bonds_ang": ["O–H 1.24", "O–H 1.18"]}, {"between": ["intermediate 3", "an intermediate with the bond broken and nothing in its place"], "is_a_saddle": true, "energy_kJ_per_mol": 52.8, "changing_bonds_ang": ["O–H 1.34", "O–H 1.38", "O–H 1.11", "O–H 1.09"]}, {"between": ["the products' complex", "intermediate 2"], "is_a_saddle": true, "energy_kJ_per_mol": 67.8, "changing_bonds_ang": ["Ge–O 2.58", "O–O 1.58"]}, {"between": ["intermediate 1", "an adduct"], "is_a_saddle": true, "energy_kJ_per_mol": 95.9, "changing_bonds_ang": ["Ge–O 2.49", "Si–O 2.42"]}, {"between": ["intermediate 2", "an adduct"], "is_a_saddle": true, "energy_kJ_per_mol": 100.5, "changing_bonds_ang": ["Ge–Si 2.44", "Ge–O 2.10", "Si–O 2.03"]}, {"between": ["the products' complex", "an adduct"], "is_a_saddle": true, "energy_kJ_per_mol": 106.1, "changing_bonds_ang": ["Ge–Si 2.47", "Ge–O 2.05", "Si–O 2.45", "O–O 1.58", "O–H 1.06", "O–H 1.44"]}, {"between": ["the reactants' complex", "the products' complex"], "is_a_saddle": true, "energy_kJ_per_mol": 110.8, "changing_bonds_ang": ["Ge–Si 2.47", "Ge–O 2.06", "Si–O 2.45", "O–O 1.60"]}]}, "starts_in_the_search": 14470, "series": ["Ge–SiH₃, with H or OH on the centre, in which what changes is the number of OH groups on the centre", "GeH(OH)₂–SiH₃ with each etchant"], "structures_ang": {"the separate cluster": ["O 0.679 1.794 0.522", "Ge 0.283 0.341 -0.503", "O 1.785 -0.688 -0.559", "Si -1.330 -0.910 0.736", "H 1.128 2.487 0.011", "H -0.002 0.835 -1.933", "H 2.411 -0.379 -1.233", "H -2.564 -0.099 0.873", "H -1.626 -2.170 0.012", "H -0.765 -1.211 2.075"], "the reactants' complex": ["O -1.395 -0.064 -0.720", "Ge -1.157 1.069 0.687", "O 0.325 0.479 1.575", "Si -0.782 3.222 -0.288", "O 1.564 -2.446 0.754", "O 0.402 -2.194 1.570", "O -1.985 -2.570 0.228", "O 2.492 0.886 -0.063", "O 1.038 -0.981 -1.477", "H -1.730 -0.948 -0.422", "H -2.291 0.831 1.695", "H 1.148 0.699 1.068", "H -0.401 4.179 0.778", "H 0.313 3.101 -1.281", "H -2.029 3.669 -0.955", "H 1.343 -2.008 -0.112", "H 0.392 -1.193 1.660", "H -1.116 -2.574 0.695", "H -1.903 -3.242 -0.466", "H 2.090 0.279 -0.727", "H 2.498 1.758 -0.486", "H 0.120 -0.632 -1.330", "H 1.068 -1.319 -2.384"], "saddle 1": ["O 0.996 0.787 -1.572", "Ge -0.481 1.581 -0.600", "O 0.496 2.349 0.748", "Si -1.956 -0.067 0.462", "O -1.833 -0.509 -2.276", "O -1.644 -1.203 -1.014", "O 1.640 0.484 2.382", "O 0.969 -1.623 -1.298", "O 2.052 -1.900 1.121", "H 1.052 -0.346 -1.488", "H -0.805 2.740 -1.572", "H 1.068 3.073 0.447", "H -2.007 0.862 1.687", "H -3.384 0.109 0.062", "H -1.511 -1.283 1.218", "H 1.612 -2.583 1.651", "H -2.793 -0.582 -2.422", "H 1.240 1.184 1.807", "H 1.036 1.039 -2.511", "H 1.369 -1.787 -0.394", "H -0.021 -1.676 -1.167", "H 1.874 -1.047 1.597", "H 1.032 0.400 3.132"], "intermediate 1": ["O -1.270 1.592 3.145", "Ge 0.021 1.100 1.912", "O -0.637 -0.802 1.697", "Si -0.097 2.224 -0.584", "O 1.105 0.971 -0.535", "O 1.724 0.609 -1.856", "O 1.231 -2.470 0.895", "O 0.482 -1.842 -1.688", "O -1.949 -1.209 -0.553", "H -2.000 2.053 2.706", "H 1.127 0.663 2.938", "H 0.125 -1.437 1.502", "H 0.178 3.556 0.013", "H 0.107 2.493 -2.064", "H -1.548 1.899 -0.534", "H 0.957 -1.006 -1.910", "H 1.319 1.256 -2.473", "H 2.139 -2.167 1.054", "H 1.073 -2.323 -0.069", "H 0.603 -2.431 -2.447", "H -2.309 -0.400 -0.948", "H -1.148 -1.429 -1.088", "H -1.230 -0.900 0.887"], "saddle 2": ["O 2.371 -2.825 0.130", "Ge 0.869 -1.967 -0.545", "O 1.800 -0.171 -0.786", "Si -1.332 -1.402 1.109", "O -1.336 -0.480 -0.362", "O -2.318 0.655 -0.411", "O 1.560 1.263 1.397", "O 0.341 1.308 -2.451", "O -0.752 2.592 0.839", "H 2.333 -2.858 1.098", "H 1.109 -2.335 -2.059", "H 1.749 0.368 0.070", "H -1.665 -2.847 1.066", "H -2.595 -0.787 1.660", "H -0.314 -1.101 2.146", "H 0.356 1.027 -3.380", "H -3.064 0.346 0.142", "H 0.714 1.757 1.231", "H 1.368 0.682 2.149", "H -0.564 1.120 -2.150", "H 1.306 0.379 -1.464", "H -0.583 3.303 0.202", "H -1.356 1.971 0.372"], "intermediate 2": ["O 0.275 1.647 -0.545", "Ge -1.573 1.769 -1.022", "O -1.880 -0.282 -0.587", "Si -1.153 0.873 3.272", "O 0.626 0.249 1.571", "O -0.745 -0.082 1.932", "O -0.038 -1.747 -1.749", "O 1.291 -2.276 0.609", "O 1.588 0.330 -2.686", "H 0.797 1.221 -1.258", "H -1.334 1.342 -2.560", "H -1.654 -0.376 0.366", "H -0.242 0.562 4.394", "H -2.542 0.449 3.551", "H -1.069 2.304 2.910", "H 2.251 -2.374 0.515", "H -1.208 -0.867 -1.071", "H 0.500 0.823 0.717", "H 0.538 -1.073 -2.173", "H 0.470 -2.024 -0.948", "H 1.163 -1.379 0.997", "H 2.548 0.193 -2.681", "H 1.392 0.718 -3.554"], "held point 1": ["O -2.193 -2.364 -0.395", "Ge -3.341 -1.452 0.836", "O -1.734 -0.330 1.633", "Si 1.663 -0.899 0.172", "O 0.185 -2.959 0.394", "O 0.561 -1.764 1.137", "O 3.358 1.481 -1.503", "O -1.205 1.717 -0.048", "O 1.340 2.936 -0.274", "H -1.850 2.436 0.062", "H -3.025 -2.549 1.967", "H -1.560 0.468 1.061", "H 0.986 -0.511 -1.083", "H 1.971 0.252 1.043", "H 2.847 -1.742 -0.096", "H 0.456 2.512 -0.203", "H -0.756 -2.723 0.064", "H -2.207 -1.932 -1.263", "H -1.398 1.350 -0.927", "H 1.173 3.787 -0.708", "H 3.018 1.158 -2.351", "H -0.902 -0.863 1.594", "H 2.611 1.992 -1.113"], "intermediate 3": ["O -2.078 -2.288 -0.629", "Ge -3.219 -1.472 0.670", "O -1.614 -0.440 1.571", "Si 1.692 -0.671 0.078", "O 0.325 -2.912 0.183", "O 0.664 -1.759 1.000", "O 2.943 0.921 -0.849", "O -1.219 1.880 0.194", "O 1.277 3.008 -0.527", "H -1.751 2.592 0.587", "H -2.924 -2.668 1.703", "H -1.469 0.433 1.118", "H 0.809 -0.409 -1.076", "H 1.753 0.301 1.188", "H 2.867 -1.521 -0.195", "H 0.398 2.637 -0.286", "H -0.600 -2.676 -0.157", "H -2.083 -1.779 -1.454", "H -1.652 1.696 -0.657", "H 1.113 3.556 -1.310", "H 3.146 0.774 -1.787", "H -0.765 -0.954 1.453", "H 2.387 1.749 -0.818"], "saddle 3": ["O -2.506 1.063 -0.219", "Ge -3.056 -0.536 -1.196", "O -2.452 -1.884 0.266", "Si 0.852 -0.444 0.772", "O 0.490 -3.212 0.519", "O -0.082 -2.049 1.174", "O 1.400 1.246 0.443", "O 3.563 1.392 -1.340", "O -0.547 2.458 -0.515", "H 3.516 0.655 -1.970", "H -1.591 -0.664 -1.824", "H -3.073 -1.985 1.005", "H 0.803 -0.812 -0.670", "H -0.275 0.108 1.575", "H 2.080 -0.901 1.478", "H -0.682 3.289 -0.031", "H 0.902 -3.684 1.263", "H -3.256 1.558 0.144", "H 4.408 1.261 -0.881", "H -1.488 1.803 -0.370", "H 2.165 1.307 -0.172", "H -1.489 -1.944 0.645", "H 0.319 1.977 -0.097"], "intermediate 4": ["O 2.229 -0.183 -0.752", "Ge 2.218 1.828 -0.292", "O 0.355 1.744 0.278", "Si -1.995 -0.532 1.952", "O 0.062 -0.757 -2.217", "O -0.710 -1.722 -1.476", "O 1.865 -1.660 1.419", "O -0.628 -0.561 1.006", "O -1.333 1.454 -1.791", "H 2.188 -0.777 0.056", "H 1.811 2.073 -1.831", "H -0.771 1.715 -1.013", "H -2.350 -1.945 2.215", "H -1.728 0.173 3.230", "H -3.107 0.149 1.245", "H -0.500 0.078 -2.173", "H 0.237 2.287 1.073", "H 1.449 -0.434 -1.326", "H 1.892 -2.614 1.250", "H 0.909 -1.421 1.414", "H -1.204 2.154 -2.449", "H -0.229 0.331 0.726", "H -0.659 -1.381 -0.545"], "saddle 4": ["O 0.406 -2.541 -0.285", "Ge -1.352 -1.908 -0.401", "O -1.180 -0.559 1.142", "Si 2.128 0.927 0.185", "O -0.563 1.212 -2.993", "O -0.987 -0.029 -2.016", "O -0.622 3.059 -1.011", "O 0.583 1.359 0.611", "O -0.381 -1.731 3.396", "H 0.946 -2.129 -0.977", "H -1.924 -2.972 0.651", "H -0.540 0.185 0.946", "H 2.553 -0.107 1.153", "H 3.036 2.099 0.259", "H 2.168 0.377 -1.194", "H 0.376 0.983 -3.114", "H -0.873 -0.986 1.994", "H -1.546 3.220 -0.764", "H -0.660 2.454 -1.797", "H -1.570 -0.503 -2.639", "H 0.587 -1.805 3.408", "H -0.695 -2.650 3.399", "H 0.110 2.041 0.044"], "the products' complex": ["O 1.110 -0.296 1.305", "Ge 1.548 0.094 -0.385", "O 0.207 -0.380 -1.475", "Si 0.654 3.179 -0.729", "O 1.628 1.863 -0.561", "O -1.231 0.880 1.955", "O 0.489 -2.996 1.437", "O -0.281 -3.022 -1.193", "O -2.197 0.646 -0.590", "H 0.265 0.157 1.585", "H 2.895 -0.530 -0.709", "H -1.381 0.246 -0.978", "H -0.258 3.019 -1.888", "H -0.156 3.396 0.495", "H 1.533 4.352 -0.950", "H -0.016 -3.112 -0.243", "H -1.098 1.826 2.120", "H -0.243 -3.124 2.058", "H 0.705 -2.033 1.485", "H 0.321 -3.604 -1.682", "H 0.047 -1.364 -1.445", "H -2.880 -0.035 -0.676", "H -1.663 0.837 1.063"], "saddle 5": ["O 1.475 -0.506 1.235", "Ge 1.484 0.356 -0.430", "O -0.108 -0.589 -1.230", "Si 0.550 3.246 -0.502", "O -0.216 1.967 0.350", "O -1.616 2.462 0.936", "O 1.293 -3.181 1.284", "O 0.132 -3.200 -1.158", "O -2.462 0.083 -0.204", "H 0.952 0.001 1.876", "H 2.460 -0.706 -1.101", "H -1.002 -0.323 -0.853", "H 0.586 3.042 -1.969", "H -0.338 4.407 -0.238", "H 1.892 3.600 0.013", "H 0.516 -3.309 -0.247", "H -1.428 2.339 1.884", "H 0.714 -3.455 2.011", "H 1.341 -2.187 1.346", "H -0.724 -3.654 -1.134", "H -0.058 -1.599 -1.225", "H -3.143 0.253 -0.873", "H -2.301 0.953 0.231"], "saddle 6": ["O 0.501 1.653 0.680", "Ge -1.035 1.479 -0.362", "O -2.227 0.618 0.745", "Si -0.598 0.087 -2.281", "O 2.030 1.078 -1.567", "O 1.258 -0.140 -1.732", "O 1.125 -0.597 1.976", "O -1.370 -1.505 2.187", "O 2.116 -1.672 0.048", "H 0.917 0.300 1.584", "H -1.585 2.921 -0.466", "H -2.692 1.235 1.332", "H -0.115 0.841 -3.471", "H -2.098 0.160 -2.641", "H -0.544 -1.404 -2.169", "H 1.751 -2.563 -0.079", "H 1.712 1.411 -0.694", "H 1.647 -1.206 1.010", "H 0.516 2.473 1.199", "H -1.748 -0.771 1.635", "H 0.225 -1.013 2.118", "H 1.746 -1.069 -0.735", "H -1.533 -2.316 1.682"], "intermediate 5": ["O 0.375 1.550 0.685", "Ge -1.079 1.390 -0.490", "O -2.341 0.495 0.513", "Si -0.470 0.041 -2.403", "O 2.030 1.048 -1.525", "O 1.289 -0.186 -1.731", "O 0.926 -0.611 1.961", "O -1.441 -1.582 1.965", "O 2.117 -1.861 0.110", "H 0.739 0.290 1.509", "H -1.627 2.835 -0.574", "H -2.865 1.099 1.063", "H 0.057 0.838 -3.550", "H -1.953 0.123 -2.850", "H -0.439 -1.457 -2.348", "H 1.838 -1.254 -0.644", "H 1.694 1.350 -0.650", "H 1.464 -1.159 1.260", "H 0.344 2.351 1.231", "H -1.863 -0.839 1.451", "H 0.001 -1.056 2.040", "H 3.084 -1.814 0.150", "H -1.883 -1.588 2.828"], "saddle 7": ["O 0.176 1.784 0.861", "Ge -0.870 1.241 -0.555", "O -2.016 -0.075 0.389", "Si -0.156 0.023 -2.672", "O 2.493 -0.567 -2.418", "O 1.355 0.004 -1.676", "O 1.605 -1.603 0.552", "O -0.693 -1.485 1.965", "O -0.219 0.804 3.410", "H 1.484 -1.032 -0.245", "H -1.955 2.356 -0.574", "H -2.746 0.325 0.892", "H 0.167 1.103 -3.646", "H -1.672 -0.066 -2.846", "H 0.144 -1.330 -3.246", "H -0.150 1.264 2.537", "H 2.968 0.238 -2.692", "H 1.851 -2.473 0.205", "H 1.070 1.415 0.767", "H -1.488 -0.718 1.053", "H 0.165 -1.599 1.473", "H -1.009 1.174 3.831", "H -0.504 -0.783 2.637"]}, "run_times": ["search by a learned potential (OrbMol-v2) plus a model of solvation, 4 runs (11 to 23 atoms): 62 to 1,695 s each on 16 vCPUs (AMD EPYC).", "convergence of saddles, with the descents to their ends, by B3LYP-D4 in C-PCM water, in PySCF, 17 runs (23 atoms): 262 to 2,719 s each on 8 vCPUs (AMD EPYC, Intel Xeon).", "relaxation of the lowest candidates by B3LYP-D4 in C-PCM water, in PySCF, 7 runs (23 atoms): 236 to 335 s each on 8 vCPUs (AMD EPYC, Intel Xeon).", "search by a learned potential (OrbMol-v2) plus a model of solvation, 2 runs (23 atoms): 349 to 401 s each on 32 vCPUs (AMD EPYC).", "vibrations by B3LYP-D4 in C-PCM water, in PySCF, 19 runs (23 atoms): 379 to 724 s each on 16 vCPUs (AMD EPYC, Intel Xeon).", "def2-TZVPD single points in PySCF, in four functionals in SMD water, and in ωB97M-V also in C-PCM and a vacuum, 29 runs (3 to 23 atoms): 18 to 1,092 s each on 4 vCPUs (AMD EPYC, Intel Xeon).", "search by a learned potential (OrbMol-v2) plus a model of solvation, 3 runs (3 to 10 atoms): 10 to 291 s each on 4 vCPUs (AMD EPYC).", "relaxation of the lowest candidates by B3LYP-D4 in C-PCM water, in PySCF, 5 runs (3 to 13 atoms): 17 to 201 s each on 4 vCPUs (AMD EPYC, Intel Xeon).", "vibrations by B3LYP-D4 in C-PCM water, in PySCF, 5 runs (3 to 13 atoms): 7 to 220 s each on 4 vCPUs (AMD EPYC, Intel Xeon)."]}